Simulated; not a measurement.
{"formula": "RbPbI3", "space_group": "Pnma", "property": "band gap under pressure", "method": {"name": "r²SCAN+rVV10, from cells of slightly less and more volume with the shape and atoms relaxed, at 0 K", "program": "dft", "known_error": "In our tests of r²SCAN on nine mostly stiff crystals without moments, the gap's dE/d ln V was on average 1.0 eV from the measured one and its dE/dP 7 meV per GPa, though a soft crystal's error per GPa can be many times that."}, "notes": ["The slopes leave out spin–orbit coupling, which can change them.", "The remaining notes are on the crystal's structure and ground state.", "Without spin–orbit coupling, the gap in r²SCAN+rVV10 of a halide of Tl or Pb is typically about 10% too narrow.", "With spin–orbit coupling a gap in r²SCAN+rVV10 is usually too narrow, so it needn't be nearer the real one than the gap without."], "caution": "Some of these results are doubtful; see the notes after them.", "values": {"gap_slope_with_pressure_meV_per_GPa": -53.3, "gap_slope_with_log_volume_eV": 0.88, "least_direct_gap_slope_with_log_volume_eV": 0.48, "hydrostatic_bulk_modulus_GPa": 16.5}, "structure": {"cell": {"a": 10.233, "b": 4.769, "c": 17.35}, "sites": [["Rb", "4c", 0.0866, 0.25, 0.1748], ["Pb", "4c", 0.3342, 0.25, 0.9412], ["I", "4c", 0.1917, 0.25, 0.7847], ["I", "4c", 0.3429, 0.25, 0.5104], ["I", "4c", 0.4722, 0.25, 0.1165]], "relaxed_in": "r²SCAN+rVV10", "starting_structure": "a calculated one from the Materials Project"}, "ground_state": {"method": "r²SCAN+rVV10", "program": "dft", "energy_above_hull_meV_per_atom": 0, "band_gap_eV": 2.76, "band_gap_with_spin_orbit_eV": 2.09, "magnetic_order": "none"}, "notes_on_the_results": {"notes": ["With 2% less and more volume (steps of 0.02 in ln V), and the shape and atoms relaxed, the pressure changes by +0.35 and −0.31 GPa, which is a bulk modulus of 16.5 GPa. Each 1% of volume changes a by 0.52%, b by 0.19% and c by 0.28%.", "The r²SCAN+rVV10 gap changes by −17 meV when squeezed and by +18 meV when stretched, so dE/d ln V is 0.88 eV and dE/dP is −53.3 meV per GPa.", "The least direct gap changes by −8 meV when squeezed and by +11 meV when stretched, so its dE/d ln V is 0.48 eV and its dE/dP is −28.9 meV per GPa.", "A slope of under 1 eV in the volume is within the method's error, so even its sign is unsure.", "The remaining notes are on the crystal's structure and ground state.", "The ground state's band edges weren't searched for again with spin–orbit coupling, so its gap with that may be too wide."]}, "run_times": {"this_property": ["r²SCAN+rVV10 relaxation in a fixed cell, 8 runs (20 atoms, 48 k-points): from 19 s to 86 s (both of those: 4 steps) on 16 vCPUs, summing to 6.4 min.", "r²SCAN+rVV10 single point with band energies, 3 runs (20 atoms, 12 k-points, bands at 51 k-points): 17 to 38 s each on 16 vCPUs, summing to 85 s.", "Together these used 2.1 vCPU-hours."]}}